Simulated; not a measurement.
{"formula": "Rh2PtSn4", "space_group": "R-3m", "property": "electric field gradients and quadrupole couplings", "method": {"name": "r²SCAN", "program": "dft", "known_error": "These runs use's own PAW data, which differ from the ground state's."}, "notes": ["The gradients are for atoms at rest. Vzz is the tensor's principal value of largest size. A site's number counts its element's sites in the structure's order.", "Spin–orbit coupling is left out, which can move the gradients at and beside Pt and Sn. In our tests it moved some heavy elements' by next to nothing, and Bi's in Bi₂Se₃ by over half.", "We haven't compared a gradient at Pt with measurement, so the known error doesn't cover it."], "caution": "Some of these results are doubtful; see the notes after them.", "structure": {"cell": {"a": 4.164, "c": 28.455}, "sites": [["Rh", "6c", 0, 0, 0.0976], ["Pt", "3a", 0, 0, 0], ["Sn", "6c", 0, 0, 0.1982], ["Sn", "6c", 0, 0, 0.3811]], "relaxed_in": "r²SCAN", "starting_structure": "a calculated one from the Alexandria database"}, "values": {"sites": {"Rh": {"Vzz_1e21_V_per_m2": -7.7, "asymmetry": 0.0}, "Pt": {"Vzz_1e21_V_per_m2": -25.6, "asymmetry": 0.0, "Vzz_axis": "along c (towards a neighbouring Rh)"}, "Sn1": {"Vzz_1e21_V_per_m2": 1.22, "asymmetry": 0.0}, "Sn2": {"Vzz_1e21_V_per_m2": 10.1, "asymmetry": 0.0}}}, "ground_state": {"method": "r²SCAN", "program": "dft", "energy_above_hull_meV_per_atom": 33, "magnetic_order": "none"}, "notes_on_the_results": {"notes": ["By Löwdin's projections in the DFT code, Pt's d orbitals hold 9.05 electrons, and dxy + dx²−y² − (dxz + dyz)/2 − dz² is +0.04, with z along the axis of Vzz. These counts move charge from anions to cations, so they compare only between sites with like neighbours, and to about 0.03 electron. A positive imbalance makes Vzz more positive, but uneven p orbitals, which aren't counted, often outweigh it.", "The gradient at Pt is what is left of large parts that cancel.", "At Rh, Sn1 and Sn2, a coarser mesh of k-points may change the gradient by up to a quarter, or by 0.04 × 10²¹ V/m² where it is small."]}, "run_times": {"this_property": ["r²SCAN single point with electric field gradients (7 atoms, 3,267 k-points): 2.0 min on 4 vCPUs (Intel Xeon).", "r²SCAN single point with electric field gradients on a coarser k-mesh as a check (7 atoms, 1,350 k-points): 79 s on 4 vCPUs (Intel Xeon).", "r²SCAN single point (7 atoms, 722 k-points): 21 s on 4 vCPUs (AMD EPYC).", "Together these used 15 vCPU-minutes."]}}